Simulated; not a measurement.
{"reaction": "[Ag(NMe2)]2 → 2 Ag(NMe2)", "what": "Splitting the dimer of (dimethylamido)silver, in the gas", "ligands": {"NMe2": "dimethylamido"}, "about": "Each species is calculated as one uncharged molecule in vacuum, in its lowest form found, whatever its form in a real solid, liquid or vapour. Molecules are chosen to fill series, and some have never been made.", "series": ["Splitting the dimer of M(NMe2), in the gas", "Splitting the dimer of AgZ, in the gas"], "method": {"program": "The DFT code, in Gaussian basis sets, with all electrons and scalar relativity (X2C).", "structures": "Shapes, conformers and spins were searched with the learned potential OrbMol-v2. The lowest few of each spin were then relaxed in PBE0-D3(BJ), which also gave the harmonic vibrations. That used x2c-TZVPPall on C and H, and the energies' basis on other atoms.", "energies": "Single points on those structures, each with a search for lower electronic states, in x2c-TZVPPall (quadruple zeta from K on) with added diffuse functions, and with no counterpoise correction. Open shells are unrestricted, and so is a singlet where that lowers it. Each species has the spin that is lowest in ωB97M-V, which is the main method. ωB97M(2) is a double hybrid. Its second-order term can fail badly for a partly filled d shell, above all in the first row.", "CCSD(T)": "On restricted Hartree–Fock orbitals, in x2c-TZVPPall, plus MP2's change on going to x2c-QZVPPall with added diffuse functions. Hf to Hg instead have cc-pwCVTZ-PP and cc-pwCVQZ-PP, with core potentials. The valence is correlated, with any shells just under it, and the rest is frozen. It isn't extrapolated to a complete basis.", "thermal_terms": "An ideal gas at 1 bar, of rigid rotors with PBE0-D3(BJ)'s unscaled harmonic vibrations. The entropy of modes under about 100 cm⁻¹ is damped by Grimme's formula. Only one conformer counts, so entropies and free energies of floppy molecules are rough. All the methods share these terms, and the spin–orbit shift.", "charges_and_bond_orders": "Intrinsic charges and spin populations come from the DFT code's own form of intrinsic atomic orbitals, and bond orders are Wiberg–Mayer indices in similar orbitals.", "spin_orbit_coupling": "Its shift is that of self-consistent two-component PBE0, in a triple-zeta basis with spin–orbit core potentials on heavy atoms. A light degenerate radical has its first-order lowering instead, and a free F, Cl or Br atom has its hydride's shift plus that lowering (an atom's from the DFT code's built-in PBE atom)."}, "check_against_measurements": "This reaction counts as unchecked, as the check had too few cases like it. On 20 measured enthalpies of splitting dimers (halides of Li, Na, K, Al, Ga, In, Sn and Fe, and Al2Me6), ωB97M-V is off by a mean of 5 kJ/mol (3.1%), and passes the marks that were set beforehand.", "check_of_the_search": "Of 139 random reactions that were searched again, with 2.5 times the effort and other random starts, 0 of 263 species and 2 of 32 saddles came out over 4 kJ/mol lower. The largest fall in a barrier was 41 kJ/mol (13%). The reaction enthalpies moved by a mean of 0.1 kJ/mol (0.04%). That leaves out 1 whose repeat hadn't ended.", "products_less_reactants": {"enthalpy_at_298_K_kJ_per_mol": {"ωB97M-V": 203.1, "PBE0-D3(BJ)": 183.8, "r²SCAN-D4": 181.9, "ωB97M(2)": 208.0, "CCSD(T)": 199.2}, "agreement": "The 5 values agree on its sign. They span 26 kJ/mol, or 13% of ωB97M-V's.", "its_parts_kJ_per_mol": {"ωB97M-V electronic energy": 209.0, "spin–orbit shift": 0.9, "PBE0-D3(BJ) zero-point energy": -5.4, "heating to 298 K": -1.4}, "PBE0-D3(BJ)_entropy_at_298_K_J_per_mol_K": 188, "ωB97M-V_Gibbs_energy_at_1_bar_kJ_per_mol": {"298 K": 147, "500 K": 107, "700 K": 68}, "D3(BJ)_dispersion's_part_of_PBE0's_value_kJ_per_mol": 19.4}, "ceilings_on_the_rate": {"method": "A rough ceiling, as no path was searched: the equilibrium constant, times the rate at which the two products would rejoin if every collision of hard spheres 5 Å across did so, and at most kT/h. A barrier to rejoining, a change of spin or the need to line up makes the real rate lower, perhaps by powers of ten. It's the forward rate alone, in the high-pressure limit, so a small molecule at a reactor's pressure can be far slower, and a surface far faster. The rates aren't checked against measurements, and an error of 10 kJ/mol changes one 8-fold at 300 °C. The methods share their entropies, whose error can be tenfold too, and isn't in the spread.", "200 °C": {"log10_of_the_rate_per_s": {"ωB97M-V": -3.1, "PBE0-D3(BJ)": -0.9, "r²SCAN-D4": -0.7, "ωB97M(2)": -3.6, "CCSD(T)": -2.6}, "spread_across_methods_in_powers_of_ten": 2.9, "in_ωB97M-V": {"set_by": "the products' parting", "ΔH_kJ_per_mol": 200, "log10_of_the_prefactor_of_exp(−ΔH/RT)_per_s": 19.1}}, "300 °C": {"log10_of_the_rate_per_s": {"ωB97M-V": 0.8, "PBE0-D3(BJ)": 2.6, "r²SCAN-D4": 2.8, "ωB97M(2)": 0.4, "CCSD(T)": 1.2}, "spread_across_methods_in_powers_of_ten": 2.4, "in_ωB97M-V": {"set_by": "the products' parting", "ΔH_kJ_per_mol": 199, "log10_of_the_prefactor_of_exp(−ΔH/RT)_per_s": 19.0}}, "400 °C": {"log10_of_the_rate_per_s": {"ωB97M-V": 3.6, "PBE0-D3(BJ)": 5.1, "r²SCAN-D4": 5.2, "ωB97M(2)": 3.2, "CCSD(T)": 3.9}, "spread_across_methods_in_powers_of_ten": 2.0, "in_ωB97M-V": {"set_by": "the products' parting", "ΔH_kJ_per_mol": 197, "log10_of_the_prefactor_of_exp(−ΔH/RT)_per_s": 18.9}}}, "species": [{"species": "[Ag(NMe2)]2", "name": "(dimethylamido)silver dimer", "formula": "C4H12Ag2N2", "spin": "singlet", "spins_tried": ["singlet", "quintet"], "starts_relaxed": {"by the learned potential": 54, "by DFT, until clearly higher": 4}, "in_PBE0-D3(BJ)": {"bonds_to_the_centre": [{"ligand": "NMe2", "count": 2, "binds": "bridging", "distances_Å": {"Ag–N": [2.247, 2.248]}, "sum_of_those_bonds'_orders": 0.74, "ligand's_intrinsic_charge_e": -0.55}], "angles_degrees": {"N–Ag–N": [106]}, "distance_between_the_centres_Å": 2.7, "bond_order_between_the_centres": 0.02, "centre's_charge_e": {"intrinsic": 0.54, "Bader": 0.46}, "dipole_moment_D": 0.01, "highest_filled_level_eV": -5.37, "orbital_gap_eV": 3.66, "zero_point_energy_kJ_per_mol": 427.0, "entropy_at_298_K_J_per_mol_K": 457, "strongest_harmonic_infrared_bands_[cm⁻¹,km/mol]": [[966, 177], [1212, 78], [2940, 725], [2967, 176], [3090, 106]], "atoms_Å": "Ag 0.000 0.000 0.000; C 1.180 -2.284 -1.879; N 0.485 -2.104 -0.624; C -0.563 -3.092 -0.506; H 1.978 -1.548 -1.993; H 1.635 -3.285 -1.955; H 0.503 -2.180 -2.743; H -1.296 -3.015 -1.326; H -1.106 -2.977 0.434; H -0.164 -4.119 -0.538; Ag 1.728 -1.690 1.203; C 0.543 0.588 3.083; N 1.240 0.413 1.829; C 2.288 1.403 1.717; H -0.259 -0.145 3.191; H 0.092 1.591 3.166; H 1.218 0.475 3.947; H 3.022 1.318 2.535; H 2.828 1.295 0.774; H 1.889 2.429 1.758"}}, {"species": "Ag(NMe2)", "name": "(dimethylamido)silver", "formula": "C2H6AgN", "spin": "singlet", "spins_tried": ["singlet", "triplet"], "starts_relaxed": {"by the learned potential": 22, "by DFT, until clearly higher": 2}, "in_PBE0-D3(BJ)": {"bonds_to_the_centre": [{"ligand": "NMe2", "count": 1, "distances_Å": {"Ag–N": 2.063}, "bond_order": 0.77, "relaxed_force_constant_N_per_m": 167, "ligand's_intrinsic_charge_e": -0.43}], "centre's_charge_e": {"intrinsic": 0.43, "Bader": 0.38}, "dipole_moment_D": 2.73, "highest_filled_level_eV": -5.14, "orbital_gap_eV": 2.78, "zero_point_energy_kJ_per_mol": 210.8, "entropy_at_298_K_J_per_mol_K": 322, "strongest_harmonic_infrared_bands_[cm⁻¹,km/mol]": [[1142, 39], [1214, 45], [2927, 316], [2958, 130], [3094, 54]], "atoms_Å": "Ag 0.000 0.000 0.000; C -0.029 2.290 -1.881; N 0.626 1.022 -1.679; C 2.055 1.184 -1.779; H 0.222 2.667 -2.887; H -1.114 2.182 -1.834; H 0.266 3.083 -1.172; H 2.567 0.228 -1.653; H 2.492 1.903 -1.065; H 2.303 1.561 -2.786"}}], "notes_on_the_results": {"remarks": ["The dimer is bridged by 2 NMe2."]}, "run_times": ["search over shapes, conformers and spins, with the learned potential OrbMol-v2, 2 runs (10 to 20 atoms): 29 to 100 s each on 4 vCPUs (AMD EPYC).", "PBE0-D3(BJ) relaxations and vibrations, in the DFT code (20 atoms): 412 s on 32 vCPUs (AMD EPYC).", "single points in four functionals, with PBE0's charges and bond orders, in the DFT code (20 atoms): 323 s on 8 vCPUs (AMD EPYC).", "PBE0-D3(BJ) relaxations and vibrations, in the DFT code (10 atoms): 167 s on 4 vCPUs (AMD EPYC).", "single points in four functionals, with PBE0's charges and bond orders, in the DFT code (10 atoms): 229 s on 4 vCPUs (AMD EPYC).", "PBE0 single points without and with spin–orbit coupling, in the DFT code (20 atoms): 25 s on 8 vCPUs (AMD EPYC).", "CCSD(T) in a triple-zeta basis, and MP2 in a quadruple-zeta one, in the DFT code (20 atoms): 31 s on one H200.", "PBE0 single points without and with spin–orbit coupling, in the DFT code (10 atoms): 12 s on 4 vCPUs (AMD EPYC).", "CCSD(T) in a triple-zeta basis, and MP2 in a quadruple-zeta one, in the DFT code (10 atoms): 38 s on 16 vCPUs (AMD EPYC)."]}